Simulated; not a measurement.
{"step": "Ir(C2H4)2(acac)* → Ir(C2H4)(acac)* + C2H4*", "covered_by": "B*, 37 in the cell, or 23.0 a nm²", "abbreviations": {"acac": "acetylacetonate, C5H7O2"}, "face": "Ir(111)", "about": "Part of a network of reactions for the thermal atomic layer deposition of Ir on itself. The slab was cut from the crystal at rev-vdW-DF2's lattice (a = 3.859 Å), and is 11.1 Å thick, with its lowest 67% of atoms held. In rev-vdW-DF2's tests of this slab with Cl, CO and an adatom, a finer k-mesh than the energies' moved an energy of adsorption by up to 0.02 eV (1.0%), a wider cell (where the site was the same) by 0.05 eV (2.3%), and more held layers by 0.06 eV (2.9%), where the percentages are of those energies' mean size.", "method": "Plane-wave PAW DFT in our DFT code. rev-vdW-DF2 made the structures and vibrations, from starts that learned potentials proposed, and r²SCAN+rVV10, optB88-vdW and RPBE are single points on those structures. optB88-vdW is close kin to rev-vdW-DF2, so their agreement shows little. RPBE has no dispersion, so it binds large fragments too weakly, to the slab and to each other. A star marks what is adsorbed. Energies are electronic, with no zero-point energy unless they say so. PET-MAD ran with D3 dispersion. The slab is Ir150, with its lowest 100 atoms held, in a cell of 1.61 nm² by 30 Å, with a dipole correction. Its k-mesh is 2×2 shifted for structures and 3×3 shifted for energies, which are extrapolated from a Gaussian smearing of 0.2 eV. Each energy had a search for lower electronic states. rev-vdW-DF2's also tested for a magnet, and the other methods have spin only where it found one. In a bond or a structure the slab's atoms are marked (s) and the layer's (l), and z is from the slab's highest atom under the layer alone. Atoms count as bonded within 1.22 times the sum of their covalent radii plus 0.1 Å, and hollows of different stacking aren't told apart. Wavenumbers are with the slab held still, so by the reduced mass the stretch of a bond to one of its atoms is too low, by up to about half where that atom is much the lighter. The layer is held still too, so the stretch of a heavy atom's bond to one of its light atoms can be several times too low. The layer serves as the surface. Its atoms stay near their places in the lowest arrangement found in which all touch the slab, and none of the slab's moves by over about 1.8 Å. Each energy is taken against that layer alone. Whatever the equation names is added to the whole layer. Whether such a layer would form, or last at a process's temperature, isn't tested here. Each reactant and product is at its lowest found, in a cell of its own with the whole layer.", "the_layer_alone_in_rev-vdW-DF2": {"copies_by_their_bonds": {"B to 2 Ir": 13, "B to 3 Ir": 13, "B to 1 Ir": 10, "no bond to the slab": 1}, "contacts_of_bonding_length_between_copies": {"B–B": 57}}, "search": "The learned potential PET-MAD began 32 scans, and refined the lowest. DFT tried 2 of its lowest paths, and a lower one may exist. Moves between sites are taken to be faster than the step.", "known_errors": ["Against 15 barriers of small molecules on Ru, Rh, Ir and NiAl, derived from measurements (three are those of functionals that match molecular beams, one of them RPBE), the mean absolute error was 0.41 eV (46% of the mean size) in rev-vdW-DF2, 0.50 (55%) in r²SCAN+rVV10, 0.35 (39%) in optB88-vdW and 0.16 (18%) in RPBE. On average rev-vdW-DF2 put the 7 from the gas 0.56 eV (77%) too low, the 5 splittings on the surface 0.29 eV (31%) too low and the 3 recombinations 0.28 eV (22%) too high. In rev-vdW-DF2, 29 differences between them of over 0.2 eV (0.87 on average) were 58% off, and 86% had the right sign. So rev-vdW-DF2 missed our pass mark (0.2 eV and 25%, with differences under 50% off and 85% right in sign). RPBE met it. Trends between faces are barely tested. No measured case had a halogen, a precursor or a large ligand, or was on Mo or a silicide.", "In all 26 whole reactions that were checked against tabulated enthalpies (of metal halides, carbonyls and RuO₄), all four methods put the way from the gaseous precursor to the film too far uphill, by a mean 1.6 to 1.9 eV a molecule (47% to 57% of the mean size). Their spread doesn't show this error, and how it's shared among the steps is unknown.", "That check is of clean faces. Among spectators only two values were checked, water's binding among O on Ru and CO's barrier to burning among O on Rh (with 0.44 of a layer, against the measured 0.5), and the mean absolute error was 0.18 eV (20% of the mean size) in rev-vdW-DF2, 0.33 (37%) in r²SCAN+rVV10, 0.18 (21%) in optB88-vdW and 0.27 (30%) in RPBE. These are too few for a pass.", "A lower arrangement may exist. A fragment that is no step's reactant has seldom had such a start.", "Of 161 random states and tops on covered faces, a search twice as long from another seed found one lower by over 0.1 eV for 29 (18%), by 1.12 eV at most, and only a higher one for 25. It found one for 1 of the 2 that had none.", "In 14 random cases with no spin in the narrower cells, VASP's r²SCAN+rVV10 gave the saddles' heights over their two ends within 0.008 eV of this program's on average (1.0% of their mean size), and 0.04 eV at worst."], "outcome": "The top is a saddle that was converged on DFT's forces, with a negative curvature along its mode. DFT relaxations from its two sides gave the structures before and after it. Those could stop at 0.05 eV/Å, so either may be a shelf and no true minimum. It's the highest point of a path of several stages, not all of which DFT followed. The reactants are still whole on both sides of this saddle, so it only changes how they're bound. A further search went on from there towards the products, and its top lies 0.25 eV lower in rev-vdW-DF2.", "top_above_the_free_molecule_eV": {"clean": {"rev-vdW-DF2": -2.07, "r²SCAN+rVV10": -2.67, "optB88-vdW": -2.02, "RPBE": 0.87}}, "rates": {"about": "By transition-state theory, at kT/h over the highest in free energy of the top and the two sides, with no tunnelling, diffusion or count of equivalent paths. Where two fragments meet, a constant is per site, and is to be multiplied by both coverages. The adsorbate's atoms vibrate harmonically on a rigid slab, with imaginary modes and those under 50 cm⁻¹ raised to that, which understates the entropy of what is loosely bound. They leave out the layer's own vibrations and the entropy of its arrangements. The products apart have no energy here, so no rise to them is counted.", "°C": [200, 300, 400], "from_the_gas": {"about": "Of an ideal gas that is trapped at every collision, and then either leaves or takes this step, on 15 sites a nm².", "collisions_per_site_and_s_at_10_Pa": [4300.0, 3900.0, 3600.0], "log10_chance_per_collision": {"rev-vdW-DF2": [0.0, 0.0, 0.0], "r²SCAN+rVV10": [0.0, 0.0, 0.0], "optB88-vdW": [0.0, 0.0, 0.0], "RPBE": [-17.0, -15.4, -14.3], "range": [17.0, 15.4, 14.3], "range_without_RPBE": [0.0, 0.0, 0.0]}}}, "in_rev-vdW-DF2": {"apart": {"Ir(C2H4)2(acac)*": "Ir to 2 B; C to 1 B"}, "along_the_path": {"before": {"eV_against_the_top_on_the_structures_mesh": -0.59, "parting_Ir1–C11_Å": 2.3, "bonded": "Ir to 3 B; C to 1 B (×2); O to 1 B"}, "top": {"eV_against_the_top_on_the_structures_mesh": 0.0, "parting_Ir1–C11_Å": 2.31, "bonded": "Ir to 4 B; C to 1 B (×2); O to 1 B"}, "after": {"eV_against_the_top_on_the_structures_mesh": -0.82, "parting_Ir1–C11_Å": 2.24, "bonded": "Ir to 4 B; C to 1 B (×2); O to 1 B"}}, "at_the_top": {"bonds_to_the_slab_Å": {"Ir1–B(l)": [2.14, 2.25, 2.27, 2.6], "C18–B(l)": [1.62], "O19–B(l)": [1.42], "C20–B(l)": [1.65]}, "own_bonds_Å": {"Ir1–C2": 2.21, "Ir1–C5": 2.2, "C2–C5": 1.4, "Ir1–C8": 2.4, "Ir1–C11": 2.31, "C8–C11": 1.38, "C14–C18": 1.52, "C18–O19": 1.48, "C18–C20": 1.55, "C20–C22": 1.48, "C22–C23": 1.5, "Ir1–O27": 2.27, "C22–O27": 1.25}, "bader_charge_e": -1.32, "bader_charges_e": {"Ir1": 0.38, "C2": -0.07, "C5": -0.09, "C8": -0.07, "C11": -0.09, "C14": 0.02, "C18": -0.09, "O19": -1.25, "C20": -0.46, "C22": 0.84, "C23": -0.0, "O27": -1.09}, "work_function_eV": {"the_layer_alone": 5.33, "with_it": 4.07}, "wavenumbers_cm-1": "69i 74 84 104 107 121 130 136 143 159 175 185 202 210 238 247 264 274 288 318 339 363 395 420 462 528 577 603 660 700 718 746 774 807 811 851 909 916 946 962 971 974 990 993 995 1010 1101 1115 1142 1178 1185 1196 1221 1277 1296 1329 1350 1397 1399 1415 1422 1431 1446 1473 1527 1553 2931 2932 2934 2988 2993 3007 3018 3031 3049 3051 3054 3101 3125 3132 3155"}}, "notes": ["On the clean face, the reactants are still whole on both sides of the saddle, so it only changes how they're bound.", "The two faces' tops are bound in unlike ways, so their difference includes a change of path."], "run_times": ["a search for a fragment's layers with the learned potential PET-MAD (188 atoms): 7,810 s on 16 vCPUs (Intel Xeon).", "anneals by molecular dynamics, and relaxations with a learned potential, and not DFT (187 atoms): 65 s on one shared H100.", "relaxations with a learned potential, and not DFT (187 atoms): 2 s on one shared H100.", "rev-vdW-DF2 relaxation of a slab in our DFT code, 5 runs (187 atoms): 232 to 954 s each on 16 vCPUs (AMD EPYC, Intel Xeon).", "a run of our DFT code that needed more memory, 2 runs (187 atoms): 269 to 346 s each on 16 vCPUs (AMD EPYC).", "rev-vdW-DF2 single point on a slab in our DFT code, with a search for lower electronic states, 2 runs (187 atoms): 2,586 to 3,195 s each on 32 vCPUs (Intel Xeon).", "a search for a fragment's poses with the learned potential PET-MAD (214 atoms): 4,104 s on 16 vCPUs (AMD EPYC).", "a search for a step's saddles with the learned potential PET-MAD, 2 runs (214 atoms): 2,306 to 4,849 s each on 16 vCPUs (AMD EPYC).", "rev-vdW-DF2 search for a saddle and its ends in our DFT code, with the learned potential PET-MAD choosing the steps, 2 runs (214 atoms): 3,793 to 10,922 s each on 16 vCPUs (AMD EPYC).", "r²SCAN+rVV10 single point on a slab in our DFT code, with a search for lower electronic states (187 atoms): 2,041 s on 16 vCPUs (Intel Xeon).", "optB88-vdW single point on a slab in our DFT code, with a search for lower electronic states (187 atoms): 286 s on 16 vCPUs (Intel Xeon).", "RPBE single point on a slab in our DFT code, with a search for lower electronic states (187 atoms): 291 s on 16 vCPUs (AMD EPYC).", "rev-vdW-DF2 single point on a slab in our DFT code, with a search for lower electronic states (187 atoms): 121 s on 16 vCPUs (AMD EPYC).", "a run of our DFT code that needed more memory (214 atoms): 694 s on 32 vCPUs (AMD EPYC).", "rev-vdW-DF2 single point on a slab in our DFT code, with a search for lower electronic states (214 atoms): 1,600 s on 60 vCPUs (AMD EPYC).", "r²SCAN+rVV10 single point on a slab in our DFT code, with a search for lower electronic states (214 atoms): 991 s on 32 vCPUs (Intel Xeon).", "optB88-vdW single point on a slab in our DFT code, with a search for lower electronic states (214 atoms): 127 s on 32 vCPUs (AMD EPYC).", "RPBE single point on a slab in our DFT code, with a search for lower electronic states (214 atoms): 241 s on 32 vCPUs (AMD EPYC).", "rev-vdW-DF2 force constants of an adsorbate by finite differences in our DFT code, 5 runs (214 atoms): 1,777 to 5,868 s each on 16 vCPUs (AMD EPYC, Intel Xeon)."]}